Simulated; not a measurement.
{"material": "amorphous Fe₇₄B₁₃Sc₁₃", "nominal_atomic_percent": {"B": 13.0, "Fe": 74.0, "Sc": 13.0}, "how_its_cells_were_made": "The learned potential PET-OMat-S 1.0 cooled 4 melts of about 100 atoms (starting temperature 2700 to 3000 K) at 74 to 83 K/ps, with its pressure corrected to DFT's, to 45% of their starting temperature, and then to 300 K in a few ps. VASP, in r²SCAN at one k-point, with collinear spin from a ferromagnetic start, then relaxed each glass's atoms and volume at 0 K. So fast a quench leaves more disorder than a real glass has, and the composition may really crystallise or unmix.", "cell": "Number 4 of 4. One cell's values scatter about the glass's.", "atoms_in_the_cell": {"B": 13, "Fe": 74, "Sc": 13}, "structure": {"method": "A learned potential's quench, relaxed in r²SCAN by VASP.", "cubic_cell_side_angstrom": 10.766, "positions_angstrom": {"B": [[8.88, 8.56, 6.28], [2.78, 7.53, 9.1], [6.36, 9.7, 7.01], [2.34, 0.8, 2.6], [6.42, 8.06, 0.09], [6.32, 0.54, 6.31], [6.79, 0.35, 9.61], [5.74, 4.93, 8.04], [7.97, 7.81, 10.11], [1.81, 8.95, 8.64], [7.17, 2.06, 9.62], [7.06, 6.44, 4.19], [10.16, 6.26, 4.26]], "Fe": [[3.75, 7.91, 5.42], [6.89, 9.08, 8.87], [8.64, 3.62, 4.05], [7.53, 1.85, 5.42], [2.65, 3.68, 8.81], [5.0, 6.28, 3.95], [6.58, 2.71, 7.59], [8.9, 7.7, 1.29], [10.1, 5.25, 7.68], [2.53, 8.87, 10.65], [9.46, 0.85, 1.25], [7.7, 9.68, 0.38], [5.74, 8.54, 4.03], [4.49, 7.39, 10.45], [0.68, 7.1, 8.94], [3.23, 1.52, 7.27], [0.58, 7.59, 0.75], [5.08, 9.97, 10.2], [7.66, 9.68, 2.81], [0.19, 7.84, 3.28], [2.63, 0.12, 9.27], [8.75, 0.96, 9.96], [8.52, 1.11, 3.41], [1.1, 0.7, 0.77], [4.45, 5.61, 1.58], [6.49, 2.61, 3.38], [3.53, 5.52, 5.66], [5.21, 9.05, 1.59], [1.52, 6.26, 4.66], [10.53, 7.23, 6.03], [5.4, 3.53, 1.28], [2.44, 6.02, 10.6], [8.53, 7.84, 4.23], [10.63, 2.67, 10.76], [0.68, 4.62, 9.66], [9.96, 9.63, 2.26], [5.0, 1.98, 5.53], [4.35, 3.82, 7.08], [7.45, 9.84, 5.26], [4.11, 1.91, 2.85], [0.69, 0.24, 3.7], [4.56, 3.91, 4.05], [10.11, 1.89, 5.24], [8.56, 5.78, 5.6], [9.88, 9.84, 5.02], [6.52, 4.31, 5.53], [3.96, 6.14, 8.08], [0.09, 9.16, 7.31], [7.73, 5.14, 7.78], [8.85, 7.58, 8.09], [4.72, 10.02, 5.77], [8.92, 3.22, 9.05], [10.63, 4.46, 5.21], [6.39, 6.63, 9.12], [3.77, 9.96, 3.28], [2.65, 9.92, 7.01], [1.58, 9.0, 4.91], [1.63, 5.14, 7.11], [2.11, 7.5, 7.03], [2.71, 4.78, 3.1], [8.88, 3.39, 6.61], [6.72, 7.36, 2.27], [5.14, 0.2, 8.03], [2.94, 0.69, 4.79], [0.94, 0.43, 6.19], [6.62, 4.89, 2.89], [6.71, 5.77, 0.57], [8.75, 5.81, 2.8], [3.56, 0.21, 1.02], [4.51, 4.8, 9.99], [5.87, 0.36, 3.94], [6.73, 4.04, 9.72], [1.61, 9.6, 2.03], [4.43, 8.6, 8.06]], "Sc": [[0.27, 2.57, 2.77], [8.57, 0.24, 7.45], [0.46, 2.18, 8.12], [2.15, 3.1, 5.3], [10.35, 9.5, 10.04], [8.29, 3.35, 1.21], [2.95, 7.49, 2.54], [2.57, 3.21, 0.8], [4.68, 2.06, 9.71], [0.46, 5.37, 1.95], [9.2, 5.77, 10.2], [6.32, 7.27, 6.44], [6.35, 0.92, 1.27]]}}, "density": {"method": "The volume that VASP's r²SCAN gave after the learned potential's quench.", "known_error": "Against 31 measured amorphous metals it was 3% high on average, and its root-mean-square error in a change was 9%.", "g_per_cm3": 6.46}}